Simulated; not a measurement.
{"formula": "C19H13BF2N2O2", "space_group": "Cc", "property": "orbital make-up of the electronic states", "method": {"name": "r²SCAN+rVV10, with Löwdin's projections of the states", "program": "our DFT code", "known_error": "In our tests on 61 crystals, our DFT code and VASP agreed within 0.05 eV on a centre and 1 point on a share nine times in ten, but another choice of orbitals often changes a share by 10 to 60% of itself, and typically moves a centre by 0.1 eV, or by 0.3 for an early metal's d and 0.7 for a metal's p."}, "notes": ["Our DFT code projects the states on free atoms' orbitals, made orthogonal by Löwdin's method, and our own script averages over energy, so counts and shares are approximate.", "A shell's centre is the mean energy of the middle 80% of its filled states, over all its element's atoms, and its marks are the means around their 10% and 90% points. Its count includes its share of the bonds, so a formally empty shell has one too.", "Energies are from the valence-band top, and states are counted down to −12 eV. A shell may have gaps between its marks, so its centre is a mean and needn't be a level. Weight in a distant band can pull a mark far out, and the centre too.", "The shares of the highest filled and the lowest empty state are means over any states that are degenerate with them. Those within 0.3 eV can differ, since a flatter band nearby can outweigh that state.", "The rest of the states lies in shells that aren't named, such as most elements' outer s, or in no orbital, as between the atoms."], "caution": "Some of these results are doubtful; see the notes after them.", "values": {"filled_shells": {"C 2p": {"electrons_per_atom": 2.7, "centre_eV": -5.08, "lower_mark_eV": -9.6, "upper_mark_eV": -0.9}, "H 1s": {"electrons_per_atom": 0.7, "centre_eV": -6.02, "lower_mark_eV": -10.0, "upper_mark_eV": -3.5}, "B 2p": {"electrons_per_atom": 1.0, "centre_eV": -7.45, "lower_mark_eV": -10.0, "upper_mark_eV": -4.8}, "O 2p": {"electrons_per_atom": 4.4, "centre_eV": -5.12, "lower_mark_eV": -9.8, "upper_mark_eV": -1.8}, "N 2p": {"electrons_per_atom": 3.3, "centre_eV": -5.74, "lower_mark_eV": -10.0, "upper_mark_eV": -1.3}, "F 2p": {"electrons_per_atom": 5.5, "centre_eV": -4.91, "lower_mark_eV": -7.6, "upper_mark_eV": -3.5}}, "shares_within_0.3_eV_of_the_valence_band_top_percent": {"C 2p": 86, "O 2p": 9, "H 1s": 3, "N 2p": 1, "the rest": 1}, "shares_within_0.3_eV_of_the_conduction_band_bottom_percent": {"C 2p": 83, "O 2p": 7, "N 2p": 6, "H 1s": 1, "the rest": 2}, "shares_of_the_highest_filled_state_percent": {"C 2p": 82, "O 2p": 12, "H 1s": 4, "N 2p": 1, "the rest": 1}, "shares_of_the_lowest_empty_state_percent": {"C 2p": 81, "O 2p": 8, "N 2p": 7, "H 1s": 1, "the rest": 2}}, "structure": {"cell": {"a": 12.396, "b": 16.117, "c": 7.674, "beta": 99.44}, "sites": [["C", "4a", 0, 0.0029, 0], ["C", "4a", 0.0111, 0.1443, 0.4676], ["C", "4a", 0.0113, 0.4891, 0.8647], ["C", "4a", 0.0222, 0.3806, 0.254], ["C", "4a", 0.0772, 0.4571, 0.2871], ["C", "4a", 0.1031, 0.0118, 0.9498], ["C", "4a", 0.113, 0.1377, 0.4168], ["C", "4a", 0.1477, 0.0924, 0.9178], ["C", "4a", 0.1607, 0.0599, 0.4135], ["C", "4a", 0.1737, 0.3304, 0.6531], ["C", "4a", 0.2574, 0.0947, 0.9026], ["C", "4a", 0.2621, 0.3378, 0.5617], ["C", "4a", 0.2868, 0.2274, 0.7422], ["C", "4a", 0.3204, 0.0159, 0.9493], ["C", "4a", 0.3202, 0.1509, 0.82], ["C", "4a", 0.3339, 0.2735, 0.6183], ["C", "4a", 0.3458, 0.4156, 0.0749], ["C", "4a", 0.4221, 0.1104, 0.8102], ["C", "4a", 0.4536, 0.4254, 0.0129], ["H", "4a", 0.0229, 0.4254, 0.9064], ["H", "4a", 0.0532, 0.3264, 0.1968], ["H", "4a", 0.1019, 0.3688, 0.6466], ["H", "4a", 0.1565, 0.4725, 0.2558], ["H", "4a", 0.1576, 0.1918, 0.3842], ["H", "4a", 0.2704, 0.384, 0.4632], ["H", "4a", 0.2802, 0.4022, 0.9645], ["H", "4a", 0.3245, 0.4722, 0.1398], ["H", "4a", 0.3385, 0.0044, 0.0915], ["H", "4a", 0.3477, 0.3638, 0.167], ["H", "4a", 0.4082, 0.2581, 0.5693], ["H", "4a", 0.4582, 0.4415, 0.5325], ["H", "4a", 0.476, 0.2946, 0.9774], ["B", "4a", 0.1164, 0.2428, 0.9024], ["O", "4a", 0.08, 0.1548, 0.8939], ["O", "4a", 0.263, 0.055, 0.3688], ["N", "4a", 0.188, 0.2641, 0.7612], ["N", "4a", 0.4184, 0.0309, 0.8781], ["F", "4a", 0.0219, 0.2901, 0.8694], ["F", "4a", 0.1751, 0.258, 0.0698]], "relaxed_in": "r²SCAN+rVV10", "starting_structure": "a measured one from the Crystallography Open Database"}, "ground_state": {"method": "r²SCAN+rVV10", "program": "our DFT code", "energy_above_hull_meV_per_atom": 242, "magnetic_order": "none"}, "notes_on_the_results": {"notes": ["What a shell has below the lowest energy that is counted, as in the 2s bands of N, O and F, is left out, so its count can be short. That limit may run through a band here, so the marks and centres of B 2p and N 2p may depend on it.", "The remaining notes are on the crystal's structure and ground state.", "In our tests on crystals of molecules, so narrow a gap in r²SCAN+rVV10 was typically 25 to 40% narrower than HSE06's, which may itself be too narrow."]}, "run_times": {"this_property": ["Our DFT code, r²SCAN+rVV10 single point with density of states (78 atoms, 36 k-points, 288-point k-mesh for the density of states): 8.8 min on 16 vCPUs (Intel Xeon)."]}}